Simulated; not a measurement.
{"formula": "Mg3Pd4Sn", "space_group": "I4/mmm", "property": "orbital make-up of the electronic states", "method": {"name": "r²SCAN, with Löwdin's projections of the states", "program": "our DFT code", "known_error": "In our tests on 61 crystals, our DFT code and VASP agreed within 0.05 eV on a centre and 1 point on a share nine times in ten, but another choice of orbitals often changes a share by 10 to 60% of itself, and typically moves a centre by 0.1 eV, or by 0.3 for an early metal's d and 0.7 for a metal's p."}, "notes": ["Our DFT code projects the states on free atoms' orbitals, made orthogonal by Löwdin's method, and our own script averages over energy, so counts and shares are approximate.", "A shell's centre is the mean energy of the middle 80% of its filled states, over all its element's atoms, and its marks are the means around their 10% and 90% points. Its count includes its share of the bonds, so a formally empty shell has one too.", "Energies are from the Fermi level, and states are counted down to −12 eV, or −17 for Sn 5s and Sn 5p. A shell may have gaps between its marks, so its centre is a mean and needn't be a level. Weight in a distant band can pull a mark far out, and the centre too.", "Densities of states are of both spins, and are converged to about 5%, except beside narrow peaks and in dips. Those at the Fermi level are averaged over about 0.1 eV, so beside a steep edge they take in its tail.", "These states are calculated without spin–orbit coupling, which would split Sn 5p."], "caution": "Some of these results are doubtful; see the notes after them.", "values": {"filled_shells": {"Pd 4d": {"electrons_per_atom": 9.6, "centre_eV": -3.3, "lower_mark_eV": -4.6, "upper_mark_eV": -2.1}, "Sn 5s": {"electrons_per_atom": 1.4, "centre_eV": -8.23, "lower_mark_eV": -9.7, "upper_mark_eV": -2.2}, "Sn 5p": {"electrons_per_atom": 3.2, "centre_eV": -3.71, "lower_mark_eV": -6.1, "upper_mark_eV": -0.5}}, "states_at_the_fermi_level_per_eV_per_atom": 0.36, "mean_states_per_eV_per_atom_in_ranges_from_the_fermi_level": {"−1.5 to 0 eV": 0.32, "−0.3 to 0 eV": 0.4, "0 to 0.3 eV": 0.34, "0 to 1.5 eV": 0.28}, "shares_at_the_fermi_level_percent": {"Pd 4d": 31, "Sn 5p": 21, "Sn 5s": 3, "the rest": 45}, "states_at_the_fermi_level_per_eV_per_atom_of_its_element": {"Pd 4d": 0.22, "Sn 5s": 0.088, "Sn 5p": 0.61}}, "structure": {"cell": {"a": 4.507, "c": 12.802}, "sites": [["Mg", "2a", 0, 0, 0], ["Mg", "4e", 0, 0, 0.2489], ["Pd", "8g", 0, 0.5, 0.1251], ["Sn", "2b", 0, 0, 0.5]], "relaxed_in": "r²SCAN", "starting_structure": "a calculated one from the Alexandria database"}, "ground_state": {"method": "r²SCAN", "program": "our DFT code", "energy_above_hull_meV_per_atom": 5, "magnetic_order": "none"}, "notes_on_the_results": {"notes": ["Within 1.5 eV of the Fermi level the density of states, per eV and atom and averaged over about 0.1 eV, is highest (0.43) at −0.65 eV. It stays above half of that from −0.97 to +1.33 eV. Within 1.5 eV of the Fermi level it is lowest (0.17) at −1.10 eV.", "The rest of the states lies in shells that aren't named, such as most elements' outer s, or in no orbital, as between the atoms. At the Fermi level it is so large that the named shells are a poor description. Most metals' empty p shells aren't projected on, so their neighbours' counts and shares take in part of that weight."]}, "run_times": {"this_property": ["Our DFT code, r²SCAN single point with density of states (8 atoms, 8×8×8 k-mesh, 16×16×16 k-mesh for the density of states): 17 s on 16 vCPUs (AMD EPYC)."]}}